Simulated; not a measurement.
{"formula": "SrAuZn2Sn", "space_group": "I4mm", "property": "Bader charges", "method": {"name": "r²SCAN, with Bader's analysis of the density", "program": "our DFT code", "known_error": "In our tests on over 100 crystals, our DFT code's and VASP's mean charges of an element differed by 0.01 e in the median, and by about 0.3 e at most, in perchlorates, where our DFT code's match a calculation with all the electrons."}, "notes": ["A Bader charge is not an oxidation state: in a salt it's usually smaller, and in an alloy it also counts how the atoms share the space.", "Our own script averages the atoms' charges, and gives any maximum of the density on a bond between two like atoms of a non-metal or metalloid to those atoms.", "Electrons between the atoms, as in an electride, count as an atom's unless the density has a maximum there.", "The values leave out spin–orbit coupling.", "The remaining notes are on the crystal's structure and ground state.", "r²SCAN puts grey tin, the reference for Sn, about 0.1 eV per atom too far below white tin, the metal (against the real difference in Mehl et al., arXiv:2010.07168). So a metal's formation energy can be about 0.1 eV too high for each Sn atom, as our fit to measured intermetallics also finds, with a wide scatter. That changes its energy above the hull only where elemental Sn is a competing phase."], "structure": {"cell": {"a": 4.497, "c": 11.21}, "sites": [["Sr", "2a", 0, 0, 0], ["Au", "2a", 0, 0, 0.3787], ["Zn", "4b", 0, 0.5, 0.2598], ["Sn", "2a", 0, 0, 0.6233]], "relaxed_in": "r²SCAN", "starting_structure": "a calculated one from the Open Quantum Materials Database"}, "values": {"mean_charges_e": {"Sr": 1.42, "Au": -1.14, "Zn": 0.13, "Sn": -0.55}, "mean_basin_volumes_Å3": {"Sr": 19.8, "Au": 28.8, "Zn": 17.5, "Sn": 29.8}}, "ground_state": {"method": "r²SCAN", "program": "our DFT code", "energy_above_hull_meV_per_atom": 31, "magnetic_order": "none"}, "run_times": {"this_property": ["Our DFT code, r²SCAN single point with Bader charges (5 atoms, 864 k-points): 27 s on 4 vCPUs (AMD EPYC)."]}}